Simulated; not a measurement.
{"material": "amorphous Si₆₄Mg₂₉Al₇ oxide", "nominal_atomic_percent": {"Al": 2.62, "Mg": 10.84, "O": 62.62, "Si": 23.93}, "how_its_cells_were_made": "The learned potential PET-MAD-S 1.6 cooled 6 melts of about 99 atoms (starting temperature 3800 to 4400 K) at 85 to 96 K/ps, with its pressure corrected to DFT's, to 45% of their starting temperature, and then to 300 K in a few ps. VASP, in r²SCAN+rVV10 without spin, then relaxed each glass's atoms and volume at 0 K. Springs kept the hot anions from pairing. So fast a quench leaves more disorder than a real glass has, and the composition may really crystallise or unmix.", "cell": "Number 2 of 6. One cell's values scatter about the glass's.", "atoms_in_the_cell": {"Al": 2, "Mg": 11, "O": 62, "Si": 24}, "structure": {"method": "A learned potential's quench, last relaxed in r²SCAN+rVV10 by our DFT code.", "cubic_cell_side_angstrom": 10.928, "positions_angstrom": {"Al": [[2.19, 7.93, 4.07], [8.16, 6.36, 5.5]], "Mg": [[9.63, 0.71, 7.62], [9.88, 9.86, 1.43], [4.22, 2.44, 5.68], [6.74, 6.07, 10.85], [7.13, 2.54, 5.47], [5.12, 5.9, 4.85], [7.0, 9.69, 1.71], [9.08, 8.61, 7.22], [8.0, 4.77, 3.22], [5.32, 8.27, 10.5], [4.63, 3.41, 0.08]], "O": [[7.23, 8.02, 0.38], [7.24, 3.01, 3.47], [9.48, 6.1, 10.1], [5.12, 2.61, 1.75], [0.92, 7.08, 3.1], [0.9, 5.23, 8.79], [0.14, 3.68, 6.85], [5.98, 8.73, 7.21], [7.29, 10.03, 4.75], [2.34, 0.66, 9.57], [4.1, 4.23, 4.4], [5.85, 2.96, 6.95], [8.58, 9.09, 2.7], [1.57, 5.0, 4.71], [4.64, 6.56, 0.38], [10.64, 2.85, 4.39], [3.03, 10.88, 1.88], [3.2, 8.38, 2.72], [9.06, 8.54, 9.4], [1.32, 2.47, 0.28], [3.29, 1.44, 7.02], [10.5, 7.97, 0.71], [5.68, 0.45, 7.79], [1.99, 7.15, 0.65], [0.15, 4.77, 0.8], [5.37, 6.17, 6.7], [8.39, 10.32, 0.32], [5.68, 1.28, 4.99], [6.53, 9.68, 9.52], [8.1, 10.32, 7.54], [0.57, 0.13, 0.49], [1.49, 9.17, 5.03], [6.68, 0.55, 2.68], [1.97, 2.93, 8.73], [7.59, 2.17, 0.93], [2.68, 4.63, 6.94], [0.8, 0.98, 2.94], [0.79, 0.75, 5.63], [10.62, 1.26, 9.18], [4.85, 10.02, 3.72], [6.98, 6.04, 4.27], [0.84, 9.4, 2.17], [7.16, 2.09, 9.18], [1.51, 6.87, 6.88], [5.11, 9.46, 1.15], [9.98, 10.22, 4.53], [7.87, 6.88, 7.18], [9.08, 4.79, 5.28], [0.48, 7.75, 9.13], [2.34, 2.46, 4.47], [6.13, 6.98, 9.18], [8.45, 5.23, 1.39], [9.06, 3.6, 10.31], [2.95, 6.78, 9.26], [8.94, 7.96, 5.19], [6.4, 4.16, 10.54], [10.62, 9.82, 7.03], [2.82, 4.67, 0.05], [3.26, 6.85, 5.01], [2.12, 3.96, 2.36], [4.49, 2.28, 9.24], [8.91, 2.29, 6.31]], "Si": [[9.53, 4.87, 0.27], [0.95, 7.8, 1.7], [3.04, 1.71, 8.53], [6.57, 10.06, 7.89], [9.9, 3.44, 5.74], [3.16, 6.31, 10.83], [7.85, 9.15, 10.32], [7.55, 3.01, 10.47], [5.83, 2.02, 8.24], [2.34, 5.84, 5.89], [1.52, 6.7, 8.49], [0.88, 1.73, 4.37], [0.32, 10.1, 5.59], [6.25, 7.1, 7.59], [8.68, 9.28, 4.28], [6.58, 2.18, 2.22], [4.06, 9.66, 2.34], [1.38, 4.05, 7.79], [10.15, 7.54, 10.09], [1.53, 3.94, 0.86], [6.09, 0.02, 4.14], [1.44, 10.89, 1.87], [2.58, 3.99, 3.91], [0.89, 1.21, 10.18]]}}, "density": {"method": "The volume that VASP's r²SCAN+rVV10 gave after the learned potential's quench.", "known_error": "It was 4% from the measured density (root mean square) in 45 oxide glasses and dense films.", "g_per_cm3": 2.53}, "thermal_conductivity": {"method": "Calculated by the harmonic theory of Allen and Feldman, in r²SCAN+rVV10 without spin, by our plane-wave PAW DFT code. That relaxed the cell's atoms again at its volume, to 0.003 eV/Å, and found its force constants by perturbation theory, at 500 eV and Γ. They were interpolated to 4×4×4 wavevectors, with the long-ranged forces of the Born charges. A mode's diffusivity sums its couplings to the others by the heat flux, and we gave that sum's delta function a Gaussian's standard deviation of 1.5 meV, which is four spacings of the lower half of the modes. The modes have Bose–Einstein statistics, and the structure is frozen at every temperature. Anharmonicity, the long free paths of sound waves, any electrons' heat and a film's interfaces are left out.", "known_error": "It usually reads low, and it failed its check on films. For about 55 bulk oxide glasses at room temperature, it gave a median 0.8 of the measured value, and 0.65 to 1.1 for eight in ten. About a quarter of those were measured as diffusivities, which we multiplied by our own heat capacities. For 19 oxide and nitride films the median was 0.8 too, but that range was 0.5 to 1.6, and it predicted the changes between one laboratory's films no better than assuming none. In–Zn and In–Ga–Zn oxides read 0.45 to 0.75, and no oxide of Hf or Zr could be checked. Other temperatures are nearly unchecked, and the cold values can be much lower still, as Si₃N₄'s was at 100 K.", "at_300_k_w_per_m_k": 0.922, "along_x_y_and_z_at_300_k_w_per_m_k": [0.916, 0.881, 0.969], "by_temperature_w_per_m_k": {"100 K": 0.434, "150 K": 0.624, "200 K": 0.757, "250 K": 0.852, "300 K": 0.922, "400 K": 1.02, "500 K": 1.07, "600 K": 1.11}}, "dielectric_response": {"method": "Perturbation theory in r²SCAN+rVV10 by our DFT code, on a shifted 2×2×2 mesh, with the ions' part from the harmonic modes at Γ. One soft mode can dominate that part in a cell.", "known_error": "These weren't themselves checked against measurements. In 356 oxide cells both constants were a median 2% above those of a method in VASP, whose static constant erred by about 25% against measured oxides. That one was 1.6 to 1.8 times too high for five of nine films with much La or Zr, and only 0.4 to 0.6 of the four highest measured constants, those of Nb₂O₅, SrTa₂O₆, LaLuO₃ and a bismuth borate.", "electronic_dielectric_constant": 2.38, "static_dielectric_constant": 5.28, "mean_born_charges_e": {"Al": 2.64, "Mg": 2.01, "O": -1.64, "Si": 3.11}}, "run_times": ["r²SCAN+rVV10 relaxation, perturbation theory with a field and Allen–Feldman sums in our DFT code (99 atoms): 399 s on 16 vCPUs (AMD EPYC)."]}